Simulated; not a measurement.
{"formula": "InRuI6", "space_group": "C2", "property": "Mössbauer parameters", "of": {"nucleus": "99Ru"}, "method": {"name": "r²SCAN+rVV10", "program": "dft", "known_error": "In our tests its isomer shifts missed 11 measured ones by 0.06 mm/s on average, of a range of 1.9."}, "notes": ["The parameters are for atoms at rest. Velocities are for the γ ray of 89.4 keV. The coupling is eQVzz, for the excited level's tabulated quadrupole moment Q of +231 mb (Stone, IAEA, INDC(NDS)-0833, 2021).", "The hyperfine field rests on the calculated magnetic order, leaves out its orbital and dipolar parts, which can be as large, and isn't given as a value. In our tests on two oxides, with parallel spins, it was 0.9 and 2.9 times the measured one.", "The isomer shift is against Ru metal, from the density at the nucleus by a straight line that is fitted to the measured shifts of 11 sites. Four of those are complex ions, which we calculated in salts of our own choice. We haven't compared this nucleus's calculated couplings with measured ones.", "Spin–orbit coupling is left out, which can move the gradients at and beside In and I. In our tests it moved some heavy elements' by next to nothing, and Bi's in Bi₂Se₃ by over half.", "The gradients are those of the magnetic state, whose order, uneven filling of the orbitals or slight distortion can give a site a gradient or an asymmetry that the structure's symmetry forbids.", "The gradient at Ru depends on how its open d shell is filled, which spin–orbit coupling, left out here, can change. In our tests on four salts of Fe with nearly degenerate d orbitals, the splittings were mostly 1.6 to 3 times too large.", "The remaining notes are on the crystal's structure and ground state.", "The ground state's two gaps alone don't show whether spin–orbit coupling has inverted the bands.", "Without a U, the gap in r²SCAN+rVV10 of a compound with moments on an open d shell can be several times too narrow.", "The magnetic orders were compared without spin–orbit coupling, which is strong on Ru, and can change which is lowest.", "r²SCAN+rVV10 can choose the wrong magnetic order, or give one to a crystal that really has none."], "caution": "The crystal's structure or ground state is in some doubt; see the notes after the results.", "structure": {"cell": {"a": 7.084, "b": 12.358, "c": 6.996, "beta": 108.96}, "sites": [["In", "2a", 0, 0, 0], ["Ru", "2a", 0, 0.6706, 0], ["I", "4c", 0.2257, 0.8231, 0.2438], ["I", "4c", 0.2337, 0.6673, 0.764], ["I", "4c", 0.2333, 0.5154, 0.2403]], "relaxed_in": "r²SCAN+rVV10", "starting_structure": "a guess, made by putting other elements into another crystal's structure, and relaxing or resizing it with learned potentials"}, "values": {"sites": {"Ru": {"isomer_shift_mm_per_s": -0.71, "quadrupole_coupling_mm_per_s": -1.26, "Vzz_1e21_V_per_m2": -16.2, "asymmetry": 0.06, "Vzz_axis": "towards a neighbouring I", "contact_hyperfine_field_T": null}}}, "ground_state": {"method": "r²SCAN+rVV10", "program": "dft", "energy_above_hull_meV_per_atom": 2, "magnetic_order": "ferromagnetic", "kind_of_order_is_decided_in_this_method": false}, "notes_on_the_results": {"notes": ["At Ru the calculation gives a contact hyperfine field of −14.9 T, counted as positive along the crystal's net spin moment.", "By Löwdin's projections, Ru's d orbitals hold 7.19 electrons, and dxy + dx²−y² − (dxz + dyz)/2 − dz² is −0.54, with z along the axis of Vzz. These counts move charge from anions to cations, so they compare only between sites with like neighbours, and to about 0.03 electron. A positive imbalance makes Vzz more positive, but uneven p orbitals, which aren't counted, often outweigh it.", "The remaining notes are on the crystal's structure and ground state.", "The magnetic order is undecided, since an order that lay near or below parallel spins in rougher runs has no final run on this structure.", "A distortion to a lower symmetry strains the crystal by up to 0.8% and shifts atoms by up to 0.05 Å, which is averaged out in the structure that is given."]}, "run_times": {"this_property": ["r²SCAN+rVV10 single point with electric field gradients (16 atoms, 80 k-points, spin-polarised): 4.0 min on 16 vCPUs (Intel Xeon).", "r²SCAN+rVV10 single point (16 atoms, 80 k-points, spin-polarised): 3.4 min on 16 vCPUs (Intel Xeon).", "Together these used 1.9 vCPU-hours."]}}